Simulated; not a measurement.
{"formula": "Sr2MgTeO6", "space_group": "Fm-3m", "property": "Seebeck coefficient against doping and temperature", "of": {"carriers": "electrons"}, "method": {"name": "Boltzmann equation at a constant relaxation time, on HSE06's bands with spin–orbit coupling, as our own script fitted them to its levels and r²SCAN's", "program": "The DFT code and BoltzTraP2 26.3.1", "known_error": "In our only tests with gaps over 1 eV in r²SCAN, on three oxides and TiCoSb, whose gaps reach 2.2 eV, it fell short of all 14 measured coefficients, typically by a third."}, "notes": ["BoltzTraP2 interpolated the bands from 66 k-points that symmetry leaves distinct, and misses further points near the edges by about 1 meV.", "Each mass is that of one parabolic band with as many electrons and the same conductivity or Seebeck coefficient.", "While one sign of carrier conducts, the coefficient depends on how the relaxation time changes with energy, and not on its length. The second set of values has scattering in proportion to the density of states, which in doped crystals missed measurements by more, nearly always falling short, and sometimes had the wrong sign.", "The highest power factor is sought among the dopings of 10¹⁷ to 10²¹ per cm³ that give the coefficient the carriers' own sign, and leave the Fermi level within 0.5 eV of the gap.", "Doping only moves the Fermi level in the static crystal's bands, which is crude at 10²¹ per cm³. Phonon drag and polarons are left out, and whether the crystal can be so doped or so heated isn't calculated.", "The remaining notes are on the crystal's structure and ground state.", "The gap in r²SCAN is typically 20 to 30% too narrow, by our tests."], "caution": "Some of these results are doubtful; see the notes after them.", "structure": {"cell": {"a": 7.922}, "sites": [["Sr", "8c", 0.25, 0.25, 0.25], ["Mg", "4a", 0, 0, 0], ["Te", "4b", 0.5, 0.5, 0.5], ["O", "24e", 0.2585, 0, 0]], "relaxed_in": "r²SCAN", "starting_structure": "a calculated one from the Open Quantum Materials Database"}, "values": {"net_doping_per_cm3": [1e+18, 1e+19, 1e+20, 1e+21], "seebeck_coefficient_microvolt_per_K": {"300 K": [-370, -183, -54, null], "600 K": [-460, -266, -102, null], "900 K": [-514, -318, -140, null]}, "seebeck_coefficient_with_scattering_by_density_of_states_microvolt_per_K": {"300 K": [-321, -142, -32, null], "600 K": [-411, -219, -66, null], "900 K": [-462, -268, -97, null]}, "conductivity_over_relaxation_time_1e18_per_ohm_m_s": {"300 K": [0.072, 0.72, 6.7, null], "600 K": [0.07, 0.69, 6.6, null], "900 K": [0.067, 0.67, 6.4, null]}, "fermi_level_above_the_conduction_band_bottom_eV": {"300 K": [-0.04, 0.03, 0.19, null], "600 K": [-0.15, -0.02, 0.18, null], "900 K": [-0.27, -0.08, 0.16, null]}, "conductivity_mass_in_electron_masses": {"300 K": [0.39, 0.39, 0.42, null], "600 K": [0.4, 0.41, 0.43, null], "900 K": [0.42, 0.42, 0.44, null]}, "seebeck_mass_in_electron_masses": {"300 K": [0.38, 0.38, 0.39, null], "600 K": [0.39, 0.39, 0.39, null], "900 K": [0.39, 0.39, 0.4, null]}, "highest_power_factor_over_relaxation_time_1e10_W_per_m_K2_s": {"300 K": 2.5, "600 K": 7.0, "900 K": 13}, "doping_at_that_power_factor_per_cm3": {"300 K": 2e+19, "600 K": 6e+19, "900 K": 1e+20}, "seebeck_coefficient_at_that_power_factor_microvolt_per_K": {"300 K": -129, "600 K": -134, "900 K": -135}, "gap_of_these_bands_eV": 4.49}, "ground_state": {"method": "r²SCAN", "program": "dft", "energy_above_hull_meV_per_atom": 0, "magnetic_order": "none"}, "notes_on_the_results": {"notes": ["The bands are r²SCAN's, corrected by a fit to HSE06's own levels at 38 k-points. Near the edges the fit misses a point that is left out of it by about 1 meV, on average.", "The bands have a gap of 4.49 eV, against a gap of 3.44 eV in r²SCAN with spin–orbit coupling.", "Within 0.3 eV of their bottom, the conduction bands have minima at Γ (one valley).", "A null Seebeck coefficient at one doping is where the Fermi level would lie over 0.5 eV beyond the gap, which wasn't calculated."]}, "run_times": {"this_property": ["r²SCAN+SOC single point with band energies, 3 runs (10 atoms, 4×4×4 k-mesh): from 9 s (bands at 8 k-points) to 14 s (bands at 20 k-points) on 4 vCPUs (Intel Xeon), summing to 35 s.", "r²SCAN+SOC single point with band energies (10 atoms, 4×4×4 k-mesh, bands at 64 k-points): 18 s on 16 vCPUs (Intel Xeon).", "Gaussian-process model of a hybrid's correction to the bands, 3 runs: 1 to 2 s each on 4 vCPUs (AMD EPYC), summing to 5 s.", "HSE06+SOC single point with band energies, 2 runs (10 atoms, 4×4×4 k-mesh, light settings): 51 s (bands at 12 k-points) and 98 s (bands at 18 k-points) on 16 vCPUs (Intel Xeon).", "BoltzTraP2, band interpolation and Boltzmann transport (10 atoms, 7 bands, 66 irreducible k-points): 6 s on 4 vCPUs (AMD EPYC).", "BoltzTraP2, band interpolation and search for valleys (10 atoms, 7 bands, 66 irreducible k-points): 3 s on 4 vCPUs (AMD EPYC).", "Together these used 48 vCPU-minutes."]}}